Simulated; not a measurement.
{"formula": "SrMnAuP", "space_group": "P4/nmm", "property": "electric field gradients and quadrupole couplings", "method": {"name": "r²SCAN", "program": "dft", "known_error": "These runs use the DFT code's usual PAW data, as the ground state did."}, "notes": ["The gradients are for atoms at rest. Vzz is the tensor's principal value of largest size. A coupling is the size of eQVzz/h, for the isotope's tabulated quadrupole moment Q (Stone, IAEA, INDC(NDS)-0833, 2021).", "Spin–orbit coupling is left out, which can move the gradients at and beside Au. In our tests it moved some heavy elements' by next to nothing, and Bi's in Bi₂Se₃ by over half.", "The gradients are those of the magnetic state, whose order, uneven filling of the orbitals or slight distortion can give a site a gradient or an asymmetry that the structure's symmetry forbids. Where it makes a site's atoms differ, the largest is given. An NQR line leaves out the hyperfine field of that order, which would split it.", "The remaining notes are on the crystal's structure and ground state.", "r²SCAN can give a metal moments that are too large, or that the real one lacks, and can choose the wrong order."], "caution": "Some of these results are doubtful; see the notes after them.", "structure": {"origin_choice": 2, "cell": {"a": 3.957, "c": 11.072}, "sites": [["Sr", "2c", 0.25, 0.25, 0.2699], ["Mn", "2a", 0.75, 0.25, 0], ["Au", "2b", 0.75, 0.25, 0.5], ["P", "2c", 0.25, 0.25, 0.8721]], "relaxed_in": "r²SCAN", "starting_structure": "a calculated one from the Alexandria database"}, "values": {"sites": {"Sr": {"Vzz_1e21_V_per_m2": -5.24, "asymmetry": 0.0, "isotope": "87Sr", "quadrupole_coupling_size_MHz": 38.6, "highest_NQR_line_MHz": 6.44}, "Mn": {"Vzz_1e21_V_per_m2": 2.07, "asymmetry": 0.0, "isotope": "55Mn", "quadrupole_coupling_size_MHz": 16.5, "highest_NQR_line_MHz": 4.96}, "Au": {"Vzz_1e21_V_per_m2": 41.2, "asymmetry": 0.0, "Vzz_axis": "along c", "isotope": "197Au", "quadrupole_coupling_size_MHz": 544, "highest_NQR_line_MHz": 272}, "P": {"Vzz_1e21_V_per_m2": -0.61, "asymmetry": 0.0}}}, "ground_state": {"method": "r²SCAN", "program": "dft", "energy_above_hull_meV_per_atom": 61, "magnetic_order": "antiferromagnetic"}, "notes_on_the_results": {"notes": ["By Löwdin's projections in the DFT code, Au's d orbitals hold 9.69 electrons, and dxy + dx²−y² − (dxz + dyz)/2 − dz² is 0.00, with z along the axis of Vzz. These counts move charge from anions to cations, so they compare only between sites with like neighbours, and to about 0.03 electron. A positive imbalance makes Vzz more positive, but uneven p orbitals, which aren't counted, often outweigh it.", "The gradient at Au is less sure than the known error says. Those of linear gold(I) were 11 to 38% too small, and those of square-planar gold(III) up to 1.9 mm/s off, most of all where the measured one is near zero.", "At Sr, Mn and P, a coarser mesh of k-points may change the gradient by up to a quarter, or by 0.04 × 10²¹ V/m² where it is small."]}, "run_times": {"this_property": ["r²SCAN single point with electric field gradients (16 atoms, 512 k-points, spin-polarised): 74 s on 16 vCPUs (Intel Xeon).", "r²SCAN single point with electric field gradients on a coarser k-mesh as a check (16 atoms, 324 k-points, spin-polarised): 5.9 min on 4 vCPUs (Intel Xeon).", "r²SCAN single point (16 atoms, 324 k-points, spin-polarised): 28 s on 16 vCPUs (AMD EPYC).", "Together these used 51 vCPU-minutes."]}}